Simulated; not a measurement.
{"formula": "Rb5Ti2F12", "space_group": "P1", "property": "relaxed structure and formation energy", "method": {"name": "r²SCAN+U (U = 1.4 eV on Ti)", "program": "dft", "known_error": "On oxides and halides with a U in our tests, it missed measured formation enthalpies by 0.03 eV per atom and volumes by 1% on average. Its competing phases and elements may have used any of our builds. Put on one zero, their energies agreed within 0.13 meV per atom in nine of ten, but about one magnetic run in fifty ended in another state."}, "notes": ["The hull is built from a list of measured and predicted phases of these elements, in the same method. Most of those were relaxed by a learned potential and then loosely by DFT, which in a few left the potential's cell as it was.", "The energies of the metals with a U, and of O₂, F₂ and Cl₂, each have a shift that is fitted to measured formation enthalpies.", "In our tests on fluorides of Cr and Co, the method favoured the metal's higher valence by about 0.2 eV per metal atom, which bears on the energy above the hull.", "A label such as Rb1 counts that element's sites, in the structure's order.", "The formation energy is relative to bcc Rb, Ti's fitted energy and F₂'s fitted energy.", "In our tests on five chlorides and bromides, the gap in r²SCAN with a U was up to 1.5 eV too narrow. We have tested no fluoride, whose gap may be several eV too narrow.", "r²SCAN+U can choose the wrong magnetic order, or give one to a crystal that really has none.", "A U can give moments to a compound with one d electron that really has none, as it does the metal SrVO₃, and VO₂, whose ions really pair."], "caution": "Some of these results are doubtful; see the notes after them.", "values": {"formation_energy_eV_per_atom": -3.384, "energy_above_hull_meV_per_atom": 35, "band_gap_eV": 0.39, "gap_is_direct": false, "least_direct_gap_eV": 0.41, "density_g_per_cm3": 3.41, "volume_Å3_per_atom": 19.26, "magnetic_order": "ferromagnetic", "kind_of_order_is_decided_in_this_method": false, "net_moment_μB_per_formula_unit": 1.0, "dimensions_of_bonding": 3, "is_polar": true, "nearest_neighbours_Å": {"Ti–F": 1.86, "Rb–F": 2.67}, "neighbours": {"Rb1": "8 F (6 at 2.76 to 2.91 and 2 at 3.47 to 3.66 Å), 1 Ti at 3.54 Å and 1 Rb at 3.66 Å [1 more F at 3.86 Å]", "Rb2": "10 F at 2.79 to 3.38 Å [1 more F at 3.80 Å]", "Rb3": "8 F (7 at 2.67 to 3.03 and 1 at 3.41 Å)", "Rb4": "7 F (6 at 2.68 to 2.97 and 1 at 3.47 Å) [1 more F at 3.65 Å]", "Rb5": "9 F at 2.79 to 3.34 Å [1 more F at 3.46 Å]", "Ti1": "6 F at 1.86 to 1.90 Å [TiF₆ octahedron, angles 85 to 96°]", "Ti2": "6 F at 1.93 to 2.03 Å [TiF₆ octahedron, angles 86 to 95°]", "F1 and F8": "1 Ti at 1.88 to 1.93 Å and 4 Rb (3 at 2.78 to 3.08 and 1 at 3.38 to 3.66 Å)", "F2": "1 Ti at 1.87 Å and 2 Rb at 2.74 and 2.79 Å", "F3, F9 and F11": "1 Ti at 1.88 to 1.94 Å and 3 Rb at 2.68 to 3.03 Å", "F4": "1 Ti at 1.90 Å and 3 Rb (1 at 2.79, 1 at 3.15 and 1 at 3.41 Å)", "F5, F10 and F12": "1 Ti at 2.02 to 2.03 Å and 4 Rb at 2.72 to 3.06 Å", "F6": "1 Ti at 1.86 Å and 2 Rb at 2.85 and 3.22 Å", "F7": "1 Ti at 2.00 Å and 5 Rb (2 at 2.67 to 2.89 and 3 at 3.27 to 3.47 Å)"}, "shortest_distances_of_other_pairs_Å": {"Rb–Ti": 3.5}, "lowest_mixture_of_other_formulas": [{"formula": "Rb3TiF6", "space_group": "C2/m", "share_of_atoms": 0.526, "formation_energy_eV_per_atom": -3.329, "structure_is_from": "Alexandria"}, {"formula": "Rb2TiF6", "space_group": "P-3m1", "share_of_atoms": 0.474, "formation_energy_eV_per_atom": -3.519, "structure_is_by_analogy": true}], "energy_above_that_mixture_meV_per_atom": 35}, "structure": {"cell": {"a": 6.247, "b": 7.352, "c": 8.674, "alpha": 84.7, "beta": 84.65, "gamma": 67.57}, "sites": [["Rb", "1a", 0, 0, 0], ["Rb", "1a", 0.0425, 0.844, 0.4348], ["Rb", "1a", 0.2952, 0.4072, 0.1056], ["Rb", "1a", 0.525, 0.815, 0.7427], ["Rb", "1a", 0.7632, 0.3937, 0.3853], ["Ti", "1a", 0.2196, 0.3602, 0.6549], ["Ti", "1a", 0.5373, 0.9013, 0.2096], ["F", "1a", 0.1414, 0.1523, 0.6018], ["F", "1a", 0.1322, 0.3013, 0.8595], ["F", "1a", 0.2824, 0.4332, 0.4468], ["F", "1a", 0.2738, 0.5751, 0.7254], ["F", "1a", 0.2023, 1.0916, 0.2353], ["F", "1a", 0.5305, 0.1986, 0.6656], ["F", "1a", 0.4114, 0.7155, 0.1343], ["F", "1a", 0.5225, 0.805, 0.4231], ["F", "1a", 0.5581, 0.9965, -0.0047], ["F", "1a", 0.6736, 0.0984, 0.2567], ["F", "1a", 0.9119, 0.539, 0.6251], ["F", "1a", 0.8685, 0.7053, 0.1884]], "relaxed_in": "r²SCAN+U (U = 1.4 eV on Ti)", "before_relaxation": {"source": "a calculated one from the Alexandria database", "space_group": "P1", "cell": {"a": 6.419, "b": 7.279, "c": 9.079, "alpha": 84.79, "beta": 87.16, "gamma": 72.19}, "sites": [["Rb", "1a", 0, 0, 0], ["Rb", "1a", 0.0864, 0.816, 0.4682], ["Rb", "1a", 0.2768, 0.379, 0.1719], ["Rb", "1a", 0.5457, 0.806, 0.7522], ["Rb", "1a", 0.7137, 0.3603, 0.4664], ["Ti", "1a", 0.2012, 0.3505, 0.7006], ["Ti", "1a", 0.5969, 0.8485, 0.2331], ["F", "1a", 0.1177, 0.1164, 0.6702], ["F", "1a", 0.1425, 0.3086, 0.9089], ["F", "1a", 0.246, 0.4025, 0.4866], ["F", "1a", 0.2732, 0.5865, 0.7339], ["F", "1a", 0.2822, 0.9951, 0.2383], ["F", "1a", 0.5028, 0.2021, 0.7075], ["F", "1a", 0.5216, 0.6149, 0.208], ["F", "1a", 0.59, 0.7919, 0.4438], ["F", "1a", 0.6019, 0.9121, 0.0242], ["F", "1a", 0.688, 0.0794, 0.2638], ["F", "1a", 0.9035, 0.5112, 0.6753], ["F", "1a", 0.9101, 0.7037, 0.2211]]}}, "notes_on_the_results": {"notes": ["DFT reaches this structure both by itself and after a learned potential has taken the relaxation's first steps. No distortion of lower symmetry was looked for, except any that an order of spins or orbitals brings, so the crystal may be unstable against one.", "Another state ties with parallel spins, which are shown by convention.", "The lowest orders that were compared lie within 1 meV per magnetic atom of each other, so in this method the crystal would order only below about 10 K, if at all, unless other pairs of spins couple more strongly.", "The crystal's relaxation moved far from the starting structure.", "The magnetic order is undecided, since the lowest states are too close to rank with confidence.", "Occupations of the d shells' natural orbitals, out of 1 for each spin, with U = 1.4 eV on Ti: Ti1, 0.26, 0.25, 0.16 × 2, 0.15 in both spins; Ti2, majority 0.99, 0.20, 0.16, 0.10 × 2 and minority 0.18, 0.16, 0.09 × 2, 0.07.", "The electrons with a U may settle in several states, and this is the lowest that a search found in this cell.", "The band gap is indirect, from the zone-boundary point k = (0.5, 0.5, 0.5) to Γ. Both edges of the gap belong to the majority spin. The least direct gap within one spin lies at the zone-boundary point k = (0.5, 0.5, 0). Here k is in the reciprocal axes of the conventional cell."]}, "run_times": {"relaxation_and_ground_state": ["The learned potential PET-MAD, first guess at the structure, which DFT may not use (19 atoms): 11 s on 4 vCPUs (AMD EPYC).", "r²SCAN+U single point, 29 runs: from 7 s (19 atoms, 60 k-points, light settings) to 4.2 min (38 atoms, 60 k-points, spin-polarised) on 16 vCPUs, summing to 35 min.", "r²SCAN+U single point, 2 runs (19 atoms, 18 k-points, spin-polarised, light settings): 35 to 45 s each on 4 vCPUs (Intel Xeon).", "r²SCAN+U search for the lowest filling of the orbitals, 3 runs (19 atoms, 8 k-points, spin-polarised, light settings): 68 s to 11 min each on 4 vCPUs (Intel Xeon), summing to 22 min.", "r²SCAN+U relaxation, 6 runs (spin-polarised): from 17 s (19 atoms, 24 k-points, 2 steps) to 17 min (38 atoms, 50 k-points, 16 steps) on 16 vCPUs (Intel Xeon), summing to 29 min.", "r²SCAN+U single point, 3 runs (38 atoms, spin-polarised, light settings): from 3.7 min (36 k-points) to 4.5 min (40 k-points) on 16 vCPUs (Intel Xeon), summing to 13 min.", "r²SCAN+U single point with band energies, 2 runs (19 atoms, 120 k-points, spin-polarised): 70 s (bands at 69 k-points) and 2.0 min (bands at 212 k-points) on 16 vCPUs (Intel Xeon).", "Together these used 23 vCPU-hours."]}}